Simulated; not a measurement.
{"formula": "Gd2RuAl3", "space_group": "P6_3/mmc", "property": "plasma frequency and Fermi velocity", "method": {"name": "r²SCAN", "program": "The DFT code and BoltzTraP2 26.3.1", "known_error": "In our tests on 28 metals, its plasma frequencies missed the measured ones by 13% in the median and were mostly too high, most of all in the magnets Fe and FeSn, at 1.7 and 2.6 times the measured."}, "notes": ["BoltzTraP2 interpolated the bands from 95 irreducible k-points. The sums over the Fermi surface are at 300 K, without spin–orbit coupling. The plasma frequency is Drude's, unscreened. All electrons are taken to have one mean free path λ, which isn't calculated. Correlations that make electrons heavier are left out.", "These are the figures of the magnetic order that is given, and can change much with that order.", "The remaining notes are on the crystal's structure and ground state.", "r²SCAN can choose the wrong magnetic order in a metal."], "caution": "The crystal's structure or ground state is in some doubt; see the notes after the results.", "values": {"plasma_frequency_eV": 2.78, "rms_fermi_velocity_1e5_m_per_s": 3.32, "resistivity_times_mean_free_path_1e-16_ohm_m2": 22.9, "lowest_plasma_frequency_eV": 2.78, "highest_plasma_frequency_eV": 2.79, "resistivity_times_mean_free_path_along_best_axis_1e-16_ohm_m2": 22.0, "resistivity_times_mean_free_path_along_worst_axis_1e-16_ohm_m2": 25.0, "spin_polarisation_of_current_percent": -8}, "structure": {"cell": {"a": 5.531, "c": 8.819}, "sites": [["Gd", "4f", "1/3", "2/3", 0.053], ["Ru", "2a", 0, 0, 0], ["Al", "6h", 0.8393, 0.6786, 0.25]], "relaxed_in": "r²SCAN", "starting_structure": "a calculated one from the Alexandria database"}, "ground_state": {"method": "r²SCAN", "program": "dft", "energy_above_hull_meV_per_atom": 0, "magnetic_order": "ferromagnetic", "kind_of_order_is_decided_in_this_method": false}, "notes_on_the_results": {"notes": ["The plasma frequency is 2.79 eV in the ab plane and 2.78 along c, with a root mean square of 2.78.", "The resistivity times λ is 22.0 × 10⁻¹⁶ Ω m² in the ab plane and 25.0 along c, with a harmonic mean of 22.9.", "The mean plasma frequency is 1.89 eV for the majority spin and 2.04 eV for the minority spin, which add in squares. In these sums the two spins have 0.30 and 0.23 states per eV and atom, with root-mean-square velocities of 2.99 and 3.70 × 10⁵ m/s. With one relaxation time, the current's spin polarisation is 8%, in favour of the minority spin.", "The remaining notes are on the crystal's structure and ground state.", "The magnetic order is undecided, since the lowest states are too close to rank with confidence."]}, "run_times": {"this_property": ["r²SCAN single point with band energies, 3 runs (12 atoms, 600 k-points, spin-polarised): from 23 s (bands at 95 k-points) to 50 s (bands at 320 k-points) on 16 vCPUs (Intel Xeon), summing to 1.8 min.", "BoltzTraP2, band interpolation and Boltzmann transport, 2 runs (12 atoms, 12 bands): 5 s (48 irreducible k-points) and 5 s (95 irreducible k-points) on 4 vCPUs (AMD EPYC).", "Together these used 29 vCPU-minutes."]}}